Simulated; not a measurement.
{"formula": "ZrMoGa", "space_group": "Imma", "property": "optical response and colour of a metal", "method": {"name": "r²SCAN", "program": "dft", "known_error": "In our tests on 21 metals, its reflectance near 633 nm missed the measured one by 4 percentage points in the median, but by 19 to 28 in copper, TiN and AuAl₂, and in an earlier test by 38 in VN."}, "notes": ["The spectrum is that of independent particles, without local fields or spin–orbit coupling. The free electrons' damping isn't calculated, but taken as 0.1 eV. The transitions between bands are smeared by 0.1 eV, and their lifetimes, which would smooth peaks and dips, are left out.", "A reflectance is a flat surface's at normal incidence, and the colour is that of its mirror reflection in daylight. They and ε are means over polarisations. The film is free-standing and has that mean ε, and the sunlight is AM1.5G. The sphere is far smaller than the wavelength, and a value for a range is a mean over photon energy.", "The lowest plasmon is taken as the first energy at which ε₁ rises through zero with an ε₂ under 2, or under 5 if that zero is sharp. The strongest peak of energy loss can lie far higher. Over 8 eV ε₁ often grazes zero, so the plasmon can be many eV wide, and another zero could have counted. Its energy hasn't been tested against measurement."], "values": {"unscreened_plasma_energy_of_free_electrons_eV": 4.27, "least_unscreened_plasma_energy_over_polarisations_eV": 4.04, "polarisation_of_plasmon_and_onset": "along a", "lowest_plasmon_eV": 18.81, "interband_onset_eV": null, "reflectance_percent": {"450 nm": 57, "550 nm": 57, "633 nm": 60, "650 nm": 60}, "permittivity_at_633_nm": {"ε1": -2.6, "ε2": 27}, "interband_ε2": {"0.5 eV": 56, "0.75 eV": 36, "1 eV": 33, "1.25 eV": 35, "1.5 eV": 34, "2 eV": 26, "3 eV": 15, "5 eV": 9.7}, "plasmonic_quality_−ε1/ε2_at_633_nm": 0.1, "colour_CIELAB": {"L*": 80, "a*": 2, "b*": 1, "C*": 2}, "sunlight_absorbed_by_an_opaque_piece_percent": 40, "daylight_through_a_10_nm_film_percent": 19, "width_of_hyperbolic_range_eV": 0.0, "absorption_of_a_small_sphere_in_water_um2_per_um3": {"400 to 700 nm": 13, "700 to 1350 nm": 4.0}, "mean_interband_ε2_from_800_to_2500_nm": 36}, "structure": {"cell": {"a": 5.227, "b": 5.364, "c": 7.523}, "sites": [["Zr", "4e", 0, 0.25, 0.6173], ["Mo", "4c", 0.25, 0.25, 0.25], ["Ga", "4a", 0, 0, 0]], "relaxed_in": "r²SCAN", "starting_structure": "a calculated one from the Alexandria database"}, "ground_state": {"method": "r²SCAN", "program": "dft", "energy_above_hull_meV_per_atom": 89, "magnetic_order": "none"}, "notes_on_the_results": {"notes": ["The free electrons' plasma energy is 4.27 eV (4.5 along a, 4.2 along b and 4.0 along c). The plasmon is given for light polarised along a, where the crystal conducts best. That polarisation's ε₁ first rises through zero at 2.26 eV, but with an ε₂ of 19 that is too damped to count as a plasmon. The lowest zero that is sharp, or has little loss, is the plasmon at 18.81 eV.", "For light polarised along a, the ε₂ of the transitions between bands is already over 1 at 0.3 eV, the lowest energy that is looked at, so no onset is given. A clear window, in which it stays under 1 just above the plasmon, is looked for only where the plasmon lies under 5 eV.", "At 633 nm, depending on the polarisation, it reflects 58% along a, 59% along b and 62% along c, a contrast of 4 points.", "The absorption of a small sphere of it in water has no strong, clear peak between 0.5 and 5 eV, but rises to 54 μm² per μm³ by 5 eV. The sphere's plasmon needs ε₁ near −3.5 and a small ε₂.", "From 3.20 eV to 4.32 eV, ε₁ is negative for one polarisation and positive for another, and that is the widest of several such stretches. But to count as hyperbolic it has to be larger in size than ε₂ in both, and no such range is 0.05 eV wide. Within that stretch it comes nearest at 3.45 eV, where ε is 3.7 + 15i along a, −0.67 + 11i along b and −4.1 + 16i along c."]}, "run_times": {"this_property": ["r²SCAN single point with independent-particle optics (6 atoms, 576 k-points, 288-point k-mesh for the optics, 92 bands, k·p interpolation between the k-points): 60 s on 4 vCPUs (AMD EPYC)."]}}